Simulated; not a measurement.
{"molecule": "CuHCl", "what": "The cross section and rate for the ionisation of chlorohydridocopper by electrons, with its polarisability, in the gas", "formula": "HClCu", "about": "Each species is calculated as one molecule in vacuum, in its lowest form found. Molecules are chosen to fill series, and some have never been made.", "series": ["The ions of MHCl, in the gas", "The ions of CuClX, in the gas", "The ions of CuHX, in the gas", "The ions of CuH₂₋ₙClₙ, in the gas"], "method": {"structure": "The lowest form found of the neutral, a doublet, from starts that the learned potential OrbMol-v2 proposed. It was relaxed in ωB97X-D3(BJ), in PySCF.", "cross_section": "The binary-encounter-Bethe (BEB) model of Kim and Rudd (Phys. Rev. A 50, 3954), a formula with no fitted constant, on the binding and kinetic energies of Hartree–Fock orbitals from PySCF 2.15.1. Those are in def2-TZVP. The level with the largest share (91%) of the orbital that ωB97X-D3(BJ)'s ion lacks is moved to ωB97M-V's vertical ionisation energy, as is any that lies above that, and the others keep Hartree–Fock's energies, which are often too deep. The rates depend strongly on those levels, so they're rougher than the peak. It's the total over all the ions that a collision gives, but leaves out excitation followed by autoionisation. Orbitals of like energies are listed together. Atoms beyond Ne have that basis uncontracted, and SBKJC core potentials, after Huo and Kim (Chem. Phys. Lett. 319, 576). Ionisation from those cores is left out.", "on_G₀W₀'s_levels": "The same sum, on ωB97X-D3(BJ)'s orbitals in that basis, with their binding energies from PySCF's G₀W₀ (density-fitted, by analytic continuation), and with no level moved. Each estimates a band of the photoelectron spectrum, without spin–orbit coupling, though beyond about 20 eV a real band often breaks up into satellites. Levels that DFT puts deeper than 40 eV only keep DFT's energies, and are marked so. A level's make-up is Löwdin's, in the free atoms' orbitals. Each spin has levels of its own, which only roughly stand for the ion's multiplets.", "dipole_and_polarisability": "ωB97M-V without its VV10 term, in PySCF, with all electrons in x2c-TZVPPall and diffuse functions. The polarisability is the electronic part alone, from the dipole in small static fields."}, "checks_against_measurements": ["On 1 measured peak cross section of a transition metal's compound, BEB on Hartree–Fock's levels is off by 0.30 Å² (2.0%), but that is too few to judge. BEB on G₀W₀'s levels is off by 9.7%.", "The rates, and the cross sections away from the peak, aren't checked.", "On 23 measured first photoelectron bands of transition metals' compounds (mostly closed shells), G₀W₀ is off by a mean of 0.25 eV (2.6%) and at most 0.7 eV, which passes the limit of 5% that was set beforehand. Their deeper levels aren't checked.", "On 16 measured polarisabilities (of hydrides, halides, three metallocenes and OsO4), ωB97M-V is off by a mean of 0.31 Å³ (3.6%), which passes the limit of 6% that was set beforehand, as do its trends. It had no case like this one, so this counts as unchecked."], "vertical_ionisation_energy_eV": {"ωB97M-V": 10.87, "PBE0-D3(BJ)": 10.78, "r²SCAN-D4": 10.66, "B2GP-PLYP-D3(BJ)": 11.03, "CCSD(T)": 10.86}, "Hartree–Fock_orbitals_[binding_eV,kinetic_eV,electrons]": [[11.9, 26.0, 4, "moved to the ionisation energy"], [12.0, 19.3, 1], [12.5, 22.1, 1], [13.6, 29.3, 1], [14.6, 27.5, 1], [19.4, 269.3, 2], [20.8, 270.0, 4], [21.7, 272.8, 2], [23.2, 256.7, 1], [28.5, 15.1, 1], [28.6, 22.3, 1], [95.7, 137.8, 1], [97.8, 138.5, 2], [99.8, 138.7, 2], [102.3, 140.3, 1], [146.4, 72.6, 1], [149.4, 73.0, 1]], "BEB_cross_section_Å²": {"12 eV": 0.276, "15 eV": 1.34, "20 eV": 3.0, "30 eV": 5.08, "50 eV": 6.67, "70 eV": 6.94, "100 eV": 6.71, "200 eV": 5.44, "500 eV": 3.38, "1000 eV": 2.14}, "its_peak": {"eV": 70, "Å²": 6.94}, "BEB_rate_coefficient_for_Maxwellian_electrons_m³_per_s": {"kT = 2 eV": {"value": 1.9e-16, "with_the_methods'_highest_and_lowest_ionisation_energies": [1.7e-16, 2.1e-16]}, "kT = 3 eV": {"value": 1.6e-15, "with_the_methods'_highest_and_lowest_ionisation_energies": [1.5e-15, 1.8e-15]}, "kT = 5 eV": {"value": 1.1e-14, "with_the_methods'_highest_and_lowest_ionisation_energies": [1e-14, 1.1e-14]}, "kT = 10 eV": {"value": 5.2e-14, "with_the_methods'_highest_and_lowest_ionisation_energies": [5.1e-14, 5.4e-14]}}, "on_G₀W₀'s_levels": {"G₀W₀_levels_[binding_eV,kinetic_eV,electrons,make-up]": [[11.1, 34.9, 4, "96% Cl 3p"], [11.7, 32.8, 1, "64% Cl 3p, 29% H 1s"], [12.0, 22.3, 1, "58% Cl 3p, 38% H 1s"], [12.7, 60.0, 1, "28% H 1s, 27% Cu 4s"], [13.9, 267.8, 2, "100% Cu 3d"], [14.3, 82.4, 1, "32% Cu 3d, 29% H 1s"], [14.7, 261.9, 4, "98% Cu 3d"], [15.2, 260.0, 2, "97% Cu 3d"], [16.3, 217.7, 1, "82% Cu 3d"], [23.9, 16.5, 2, "92% Cl 3s"], [82.9, 137.6, 5, "100% Cu 3p", "DFT's"], [84.6, 138.7, 1, "100% Cu 3p", "DFT's"], [127.0, 72.2, 2, "99% Cu 3s", "DFT's"]], "BEB_cross_section_Å²": {"12 eV": 0.192, "15 eV": 1.17, "20 eV": 2.82, "30 eV": 4.98, "50 eV": 6.76, "70 eV": 7.19, "100 eV": 7.14, "200 eV": 6.05, "500 eV": 3.91, "1000 eV": 2.5}, "its_peak": {"eV": 79, "Å²": 7.22}, "BEB_rate_coefficient_for_Maxwellian_electrons_m³_per_s": {"kT = 2 eV": 1.6e-16, "kT = 3 eV": 1.4e-15, "kT = 5 eV": 9.8e-15, "kT = 10 eV": 5.1e-14}, "agreement": "Its first level, at 11.06 eV, is 1% above ωB97M-V's vertical ionisation energy without its spin–orbit shift. Its peak is 4% above that on Hartree–Fock's levels, and its rate at kT = 3 eV is 11% below theirs."}, "in_ωB97M-V": {"dipole_moment_D": 2.75, "mean_polarisability_Å³": 6.58}, "atoms_in_ωB97X-D3(BJ)_Å": "Cu 0.000 0.000 0.000; H -0.683 0.832 1.017; Cl 0.984 -1.193 -1.461", "run_times": ["ωB97X-D3(BJ) relaxations of a neutral species, with its vibrations, and its single points in four functionals and with spin–orbit coupling, and its ions at that structure, its Hartree–Fock orbitals and its dipole in small fields, in PySCF (3 atoms): 197 s on 4 vCPUs (AMD EPYC).", "ωB97X-D3(BJ) single points of a neutral and its cation, with the neutral's Hartree–Fock orbitals and G0W0 levels, in PySCF (3 atoms): 40 s on 4 vCPUs (Intel Xeon)."]}